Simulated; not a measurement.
{"material": "amorphous Ta₈₃Hf₁₁Ti₆ oxide", "family": "amorphous high-κ oxides", "design": {"base": "Ta", "second": "Hf", "second_percent": 11, "third": "Ti", "third_percent": 6, "fourth": null, "fourth_percent": 0, "nitrogen": 0}, "nominal_atomic_percent": {"Hf": 3.22, "O": 70.72, "Ta": 24.3, "Ti": 1.76}, "method": "One cell of this glass, which learned potentials quenched from the melt and DFT then relaxed. One cell's values scatter about the glass's. Springs kept the hot anions from pairing. So fast a quench leaves more disorder than a real glass has, and the composition may really crystallise or unmix. VASP then calculated the cells in r²SCAN+rVV10 at one k-point, without spin. A cell counts as relaxed if no force is over 0.15 eV/Å. A learned potential proposes how the ions follow a strain or a field, and directions in which it slides are pinned. That can leave one cell's modulus a fifth too high. The moduli are Voigt's averages, an upper bound. Neighbours are counted within 1.32 times the cation's usual distance to its three nearest anions, and their means are over the cations. The mean bond length averages each kind of bond's median. The formation energy is from the elements' crystals and molecules, whose runs had their own cutoff and k-meshes, with no correction. The electrons' responses are plain r²SCAN's. The spectrum is of independent electrons on a finer mesh, with the empty bands raised by HSE06's shift. Tauc's line is fitted where α is 30,000 to 200,000 per cm, and no gap is given where it ends well below the cells' lowest transitions. The index is at 633 nm, from ε∞ in a finite field, with that spectrum's dispersion.", "check_against_measurements": {"summary": "Against measurements on dense films and bulk glasses of oxides and oxynitrides, this method's mean error, and its root-mean-square error in a change, were: density 1% low and 5% (45 cases); Young's modulus 18% low and 21% (29 cases); index 1% high and 3% (34 cases); dielectric constant κ 3% low and 37% (76 cases); Tauc gap 13% low and 23% (31 cases, and 1 with no value). Over amorphous materials of all sorts, they were 1% high and 2% for 50 bond lengths, and 1% high and 13% for 53 coordination numbers. No formation energy or thermal conductivity was compared.", "properties": {"density": {"bar": "met", "least_change_taken_as_resolved": "12%"}, "Young's modulus": {"bar": "missed, with an error in a change of 21% (23% among films), against a bar of 11% and 64% for predicting no change", "least_change_taken_as_resolved": "26%"}, "refractive index": {"bar": "missed, with an error in a change of 4.1% among films, against a bar of 3.5% and 19% for predicting no change", "least_change_taken_as_resolved": "7%"}, "dielectric constant κ": {"bar": "missed, with an error in a change of 37% (45% among films), against a bar of 15% and 90% for predicting no change", "least_change_taken_as_resolved": "57%"}, "Tauc gap": {"bar": "missed, with an error in a change of 23%, against a bar of 9% and 39% for predicting no change", "least_change_taken_as_resolved": "26%"}, "mean bond length": {"bar": "missed, with an error in a change of 2.7% among films, against a bar of 2% and 22% for predicting no change", "least_change_taken_as_resolved": "4%"}, "mean coordination number": {"bar": "missed, with an error in a change of 13% (15% among films), against a bar of 10% and 69% for predicting no change", "least_change_taken_as_resolved": "17%"}}}, "atoms_in_the_cell": {"Hf": 3, "O": 70, "Ta": 24, "Ti": 2}, "density_g_per_cm3": 7.234, "youngs_modulus_gpa": 101.064, "mean_coordination": 5.586, "mean_bond_length_angstrom": 1.97, "formation_energy_ev_per_atom": -3.102, "static_dielectric_constant": 17.447, "refractive_index": 2.076, "tauc_gap_ev": 4.715, "bulk_modulus_gpa": 79.86, "shear_modulus_gpa": 39.2, "electronic_dielectric_constant": 4.139, "hse06_gap_between_levels_at_gamma_ev": 4.692, "failures": [], "structure_from_the_learned_potential": {"cubic_cell_side_angstrom": 11.272, "positions_angstrom": {"Hf": [[5.622, 8.512, 5.722], [6.562, 7.245, 9.368], [0.974, 3.836, 3.644]], "O": [[9.661, 4.88, 6.592], [8.453, 3.803, 10.763], [3.797, 1.533, 4.63], [6.232, 4.197, 0.778], [5.465, 3.086, 3.299], [3.017, 6.351, 4.028], [1.108, 4.642, 5.549], [10.156, 8.54, 0.815], [4.245, 2.516, 7.313], [1.037, 8.921, 10.592], [10.304, 0.783, 2.156], [11.059, 4.815, 11.024], [10.298, 2.047, 11.146], [2.514, 5.118, 0.56], [5.566, 8.36, 7.827], [1.454, 2.695, 11.144], [5.31, 5.629, 9.739], [7.847, 6.157, 8.306], [4.038, 3.09, 0.974], [5.599, 3.041, 9.64], [0.768, 4.091, 8.388], [3.738, 7.742, 6.11], [4.677, 10.314, 5.846], [7.651, 4.311, 4.858], [0.525, 0.928, 8.991], [9.86, 8.948, 6.05], [0.308, 9.892, 7.881], [2.711, 8.898, 8.501], [6.348, 1.306, 0.721], [9.756, 0.27, 4.788], [1.568, 6.358, 9.808], [7.169, 9.791, 5.047], [0.011, 9.549, 3.019], [9.899, 2.519, 7.903], [2.891, 4.059, 3.13], [8.468, 3.195, 2.264], [7.933, 1.429, 9.656], [6.847, 10.407, 10.873], [7.635, 8.204, 2.394], [7.94, 8.963, 8.747], [1.704, 1.931, 2.705], [4.956, 8.343, 10.213], [4.085, 10.799, 10.496], [3.112, 0.225, 7.563], [10.586, 2.939, 4.703], [3.347, 4.145, 9.699], [9.592, 10.778, 9.435], [1.223, 6.963, 7.273], [10.399, 7.828, 8.796], [0.765, 5.554, 2.689], [4.456, 6.291, 1.386], [1.172, 10.68, 5.558], [8.503, 11.041, 7.264], [7.077, 6.973, 5.827], [9.206, 5.768, 1.6], [10.926, 3.218, 2.109], [5.18, 7.977, 3.845], [4.108, 0.583, 1.977], [7.768, 1.428, 3.953], [5.749, 10.95, 8.398], [3.474, 5.215, 7.026], [5.264, 9.275, 1.516], [1.899, 7.916, 1.734], [6.578, 5.859, 2.812], [7.496, 7.284, 11.112], [1.098, 11.049, 0.858], [6.229, 4.456, 7.175], [6.4, 1.16, 6.098], [0.895, 1.95, 6.569], [1.076, 7.84, 4.946]], "Ta": [[11.107, 3.67, 6.749], [0.607, 9.192, 1.12], [2.455, 6.509, 5.9], [9.707, 4.166, 0.84], [1.299, 0.289, 7.303], [2.488, 6.186, 2.256], [9.565, 1.776, 3.525], [4.534, 0.866, 6.185], [0.087, 9.338, 4.854], [9.718, 9.325, 7.922], [0.617, 1.561, 1.152], [7.75, 5.44, 6.572], [6.99, 4.137, 3.152], [4.486, 4.794, 0.095], [3.799, 2.345, 2.719], [10.028, 1.404, 9.401], [4.602, 4.131, 8.074], [5.189, 10.92, 0.712], [6.852, 2.717, 10.895], [1.091, 7.908, 8.924], [1.465, 4.435, 10.146], [7.433, 10.838, 9.204], [4.391, 9.522, 8.966], [7.89, 0.113, 5.465]], "Ti": [[5.846, 7.618, 2.317], [8.666, 7.509, 1.153]]}}, "structure_relaxed_by_dft": {"cubic_cell_side_angstrom": 11.184, "positions_angstrom": {"Hf": [[5.52, 8.439, 5.608], [6.496, 7.24, 9.264], [0.999, 3.762, 3.645]], "O": [[9.594, 4.853, 6.547], [8.453, 3.833, 10.577], [3.878, 1.609, 4.665], [6.282, 4.28, 0.8], [5.586, 3.108, 3.221], [2.999, 6.299, 4.018], [1.123, 4.6, 5.521], [10.061, 8.272, 0.906], [4.244, 2.481, 7.37], [0.919, 8.877, 10.495], [10.248, 0.692, 2.102], [11.002, 4.899, 11.097], [10.233, 2.072, 11.091], [2.511, 5.018, 0.578], [5.555, 8.372, 7.708], [1.466, 2.661, 11.074], [5.263, 5.595, 9.553], [7.764, 6.2, 8.122], [4.096, 3.072, 0.974], [5.554, 3.087, 9.675], [0.653, 4.047, 8.401], [3.661, 7.709, 6.098], [4.648, 10.264, 5.83], [7.778, 4.335, 4.643], [0.558, 0.904, 8.97], [9.725, 8.82, 5.985], [0.264, 9.828, 7.756], [2.642, 8.831, 8.404], [6.314, 1.304, 0.741], [9.758, 0.165, 4.736], [1.626, 6.31, 9.759], [7.098, 9.67, 4.932], [11.178, 9.486, 3.014], [9.814, 2.39, 7.747], [2.926, 4.038, 3.119], [8.377, 2.952, 2.065], [7.881, 1.454, 9.606], [6.761, 10.337, 10.798], [7.5, 8.154, 2.367], [7.86, 8.903, 8.756], [1.747, 1.905, 2.726], [4.881, 8.33, 10.062], [4.009, 10.79, 10.344], [3.162, 0.167, 7.602], [10.518, 2.855, 4.711], [3.295, 4.106, 9.613], [9.512, 10.702, 9.394], [1.12, 6.848, 7.229], [10.281, 7.733, 8.764], [0.757, 5.465, 2.674], [4.396, 6.269, 1.318], [1.251, 10.66, 5.501], [8.429, 10.899, 7.22], [6.917, 6.88, 5.646], [8.802, 5.492, 1.787], [10.829, 3.122, 2.166], [4.936, 8.082, 3.735], [4.073, 0.61, 1.997], [7.741, 1.3, 3.869], [5.71, 10.989, 8.29], [3.464, 5.191, 6.964], [5.111, 9.214, 1.406], [1.884, 7.841, 1.709], [6.318, 5.915, 2.921], [7.395, 7.144, 11.045], [1.157, 10.918, 0.879], [6.226, 4.345, 7.05], [6.453, 1.179, 6.05], [1.025, 1.972, 6.572], [1.06, 7.847, 4.949]], "Ta": [[11.007, 3.626, 6.694], [0.565, 9.07, 1.14], [2.375, 6.474, 5.856], [9.628, 4.061, 0.831], [1.356, 0.291, 7.274], [2.488, 6.115, 2.248], [9.512, 1.726, 3.442], [4.608, 0.897, 6.235], [0.064, 9.362, 4.855], [9.616, 9.218, 7.853], [0.673, 1.509, 1.181], [7.673, 5.394, 6.422], [7.045, 4.262, 2.939], [4.454, 4.714, 0.065], [3.89, 2.355, 2.791], [9.972, 1.393, 9.331], [4.594, 4.163, 8.028], [5.096, 10.881, 0.664], [6.859, 2.73, 10.872], [1.058, 7.823, 8.871], [1.43, 4.393, 10.113], [7.369, 10.782, 9.14], [4.323, 9.524, 8.8], [7.876, 0.039, 5.387]], "Ti": [[5.68, 7.616, 2.265], [8.517, 7.328, 1.216]]}}, "run_times": ["melt and quench on the learned potential PET-MAD-S 1.6 (with VASP's single points, to correct its pressure), 6 runs (99 atoms): 5,503 to 7,872 s each on 4 vCPUs (AMD EPYC).", "r²SCAN+rVV10 relaxation in VASP, 6 runs (99 atoms): 983 to 4,761 s each on 16 vCPUs (AMD EPYC, Intel Xeon).", "r²SCAN response to a field in VASP, 4 runs (99 atoms): 1,468 to 2,932 s each on 16 vCPUs (AMD EPYC, Intel Xeon).", "r²SCAN+rVV10 force constants in VASP, 4 runs (99 atoms): 444 to 911 s each on 16 vCPUs (AMD EPYC, Intel Xeon).", "r²SCAN+rVV10 elastic constants in VASP, 5 runs (99 atoms): 909 to 1,899 s each on 16 vCPUs (AMD EPYC, Intel Xeon).", "HSE06 levels in VASP, 4 runs (99 atoms): 170 to 355 s each on 16 vCPUs (AMD EPYC, Intel Xeon).", "r²SCAN optical spectrum in VASP, 4 runs (99 atoms): 588 to 1,003 s each on 16 vCPUs (AMD EPYC, Intel Xeon).", "r²SCAN+rVV10 elastic constants in VASP, with no result: 1,108 s on 16 vCPUs (Intel Xeon)."]}